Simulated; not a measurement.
{"formula": "Yb4As2O", "space_group": "I4/mmm", "property": "orbital make-up of the electronic states", "method": {"name": "r²SCAN, with Löwdin's projections of the states", "program": "our DFT code", "known_error": "In our tests on 61 crystals, our DFT code and VASP agreed within 0.05 eV on a centre and 1 point on a share nine times in ten, but another choice of orbitals often changes a share by 10 to 60% of itself, and typically moves a centre by 0.1 eV, or by 0.3 for an early metal's d and 0.7 for a metal's p."}, "notes": ["Our DFT code projects the states on free atoms' orbitals, made orthogonal by Löwdin's method, and our own script averages over energy, so counts and shares are approximate.", "A shell's centre is the mean energy of the middle 80% of its filled states, over all its element's atoms, and its marks are the means around their 10% and 90% points. Its count includes its share of the bonds, so a formally empty shell has one too.", "What a shell has below the lowest energy that is counted, as in the 2s bands of N, O and F, is left out, so its count can be short.", "Energies are from the Fermi level, and states are counted down to −12 eV, or −17 for As 4s. A shell may have gaps between its marks, so its centre is a mean and needn't be a level. Weight in a distant band can pull a mark far out, and the centre too.", "Densities of states are of both spins, and are converged to about 5%, except beside narrow peaks and in dips. Those at the Fermi level are averaged over about 0.1 eV, so beside a steep edge they take in its tail.", "The rest of the states lies in shells that aren't named, such as most elements' outer s, or in no orbital, as between the atoms. Most metals' empty p shells aren't projected on, so their neighbours' counts and shares take in part of that weight.", "The d shell of Yb is wide enough to take in part of the neighbours' states, so its weight in the filled states and at the Fermi level can be too high.", "These states are calculated without spin–orbit coupling, which would split Yb 4f.", "The remaining notes are on the crystal's structure and ground state.", "r²SCAN binds trivalent Yb too weakly, by about 0.6 eV for each Yb atom beyond its usual error, and divalent YbCl₂ by 0.4, in our tests against measurement."], "caution": "The crystal's structure or ground state is in some doubt; see the notes after the results.", "structure": {"cell": {"a": 4.504, "c": 15.134}, "sites": [["Yb", "4c", 0, 0.5, 0], ["Yb", "4e", 0, 0, 0.1717], ["As", "4e", 0, 0, 0.3644], ["O", "2a", 0, 0, 0]], "relaxed_in": "r²SCAN", "starting_structure": "a calculated one from the Materials Project"}, "values": {"filled_shells": {"Yb 5d": {"electrons_per_atom": 1.5, "centre_eV": -4.6, "lower_mark_eV": -11.2, "upper_mark_eV": -0.9}, "Yb 4f": {"electrons_per_atom": 13.8, "centre_eV": -0.36, "lower_mark_eV": -0.5, "upper_mark_eV": -0.3}, "As 4s": {"electrons_per_atom": 1.3, "centre_eV": -11.34, "lower_mark_eV": -11.7, "upper_mark_eV": -10.7}, "As 4p": {"electrons_per_atom": 3.8, "centre_eV": -3.3, "lower_mark_eV": -4.4, "upper_mark_eV": -2.5}, "O 2p": {"electrons_per_atom": 4.8, "centre_eV": -6.13, "lower_mark_eV": -6.9, "upper_mark_eV": -4.9}}, "states_at_the_fermi_level_per_eV_per_atom": 0.14, "mean_states_per_eV_per_atom_in_ranges_from_the_fermi_level": {"−1.5 to 0 eV": 5.33, "−0.3 to 0 eV": 4.78, "0 to 0.3 eV": 0.084, "0 to 1.5 eV": 0.51}, "shares_at_the_fermi_level_percent": {"Yb 4f": 81, "Yb 5d": 10, "As 4p": 5, "O 2p": 2, "the rest": 2}, "states_at_the_fermi_level_per_eV_per_atom_of_its_element": {"Yb 5d": 0.025, "Yb 4f": 0.2, "As 4s": 0.002, "As 4p": 0.024, "O 2p": 0.019}}, "ground_state": {"method": "r²SCAN", "program": "our DFT code", "energy_above_hull_meV_per_atom": 22, "magnetic_order": "none"}, "notes_on_the_results": {"notes": ["Within 1.5 eV of the Fermi level the density of states, per eV and atom and averaged over about 0.1 eV, is highest (30.04) at −0.35 eV. It stays above half of that from −0.47 to −0.23 eV. Unaveraged, it is under 0.002, as in a gap or a very light band, from about −2.12 to −0.62 eV.", "The remaining notes are on the crystal's structure and ground state.", "r²SCAN puts ytterbium's filled 4f states too high, which often closes a gap. In that functional the crystal's electrons nearly fill whole bands, so the real one may well be a semiconductor."]}, "run_times": {"this_property": ["Our DFT code, r²SCAN single point with density of states (7 atoms, 8×8×8 k-mesh, 15×15×15 k-mesh for the density of states): 23 s on 16 vCPUs (AMD EPYC)."]}}